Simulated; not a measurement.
{"reaction": "Sc(MeCp)3 + H2O → Sc(MeCp)2(OH) + MeCpH", "what": "Exchange of MeCp in tris(methylcyclopentadienyl)scandium with H2O, in the gas", "ligands": {"MeCp": "methylcyclopentadienyl", "OH": "hydroxo"}, "about": "Each species is calculated as one uncharged molecule in vacuum, in its lowest form found, whatever its form in a real solid, liquid or vapour. Molecules are chosen to fill series, and some have never been made.", "series": ["Exchange of X in ScX3 with H2O, in the gas", "Exchange of MeCp in Sc(MeCp)3 with a co-reactant, in the gas"], "method": {"program": "The DFT code, in Gaussian basis sets, with all electrons and scalar relativity (X2C).", "structures": "Shapes, conformers and spins were searched with the learned potential OrbMol-v2. The lowest few of each spin were then relaxed in PBE0-D3(BJ), which also gave the harmonic vibrations. That used x2c-TZVPPall on C and H, and the energies' basis on other atoms.", "energies": "Single points on those structures, each with a search for lower electronic states, in x2c-TZVPPall (quadruple zeta from K on) with added diffuse functions, and with no counterpoise correction. Open shells are unrestricted, and so is a singlet where that lowers it. Each species has the spin that is lowest in ωB97M-V, which is the main method. ωB97M(2) is a double hybrid.", "CCSD(T)": "On restricted Hartree–Fock orbitals, in x2c-TZVPPall, plus MP2's change on going to x2c-QZVPPall with added diffuse functions. Hf to Hg instead have cc-pwCVTZ-PP and cc-pwCVQZ-PP, with core potentials. The valence is correlated, with any shells just under it, and the rest is frozen. It isn't extrapolated to a complete basis.", "thermal_terms": "An ideal gas at 1 bar, of rigid rotors with PBE0-D3(BJ)'s unscaled harmonic vibrations. The entropy of modes under about 100 cm⁻¹ is damped by Grimme's formula. Only one conformer counts, so entropies and free energies of floppy molecules are rough. All the methods share these terms, and the spin–orbit shift.", "charges_and_bond_orders": "Intrinsic charges and spin populations come from the DFT code's own form of intrinsic atomic orbitals, and bond orders are Wiberg–Mayer indices in similar orbitals.", "spin_orbit_coupling": "Only degenerate radicals' first-order lowering is counted, from their PBE0 orbitals, or for a free atom from the DFT code's built-in PBE atom."}, "check_against_measurements": "This reaction counts as unchecked, as the check had too few cases like it. On 30 measured exchange enthalpies (nearly all the mean, per ligand, of replacing all of a centre's halides, methyls or hydrides with HF or water), ωB97M-V is off by a mean of 5 kJ/mol (11%), and passes the marks that were set beforehand.", "check_of_the_search": "Of 139 random reactions that were searched again, with 2.5 times the effort and other random starts, 0 of 263 species and 2 of 32 saddles came out over 4 kJ/mol lower. The largest fall in a barrier was 41 kJ/mol (13%). The reaction enthalpies moved by a mean of 0.1 kJ/mol (0.04%). That leaves out 1 whose repeat hadn't ended.", "products_less_reactants": {"enthalpy_at_298_K_kJ_per_mol": {"ωB97M-V": -42.4, "PBE0-D3(BJ)": -38.5, "r²SCAN-D4": -47.6, "ωB97M(2)": -38.1, "CCSD(T)": -40.9}, "agreement": "The 5 values agree on its sign. They span 10 kJ/mol, or 22% of ωB97M-V's.", "its_parts_kJ_per_mol": {"ωB97M-V electronic energy": -38.3, "spin–orbit shift": 0.0, "PBE0-D3(BJ) zero-point energy": 0.4, "heating to 298 K": -4.5}, "PBE0-D3(BJ)_entropy_at_298_K_J_per_mol_K": 53, "ωB97M-V_Gibbs_energy_at_1_bar_kJ_per_mol": {"298 K": -58, "500 K": -70, "700 K": -83}, "D3(BJ)_dispersion's_part_of_PBE0's_value_kJ_per_mol": 28.0}, "barrier": {"path": "One step, in the reactant's spin, in which one molecule of the co-reactant binds to the centre, and passes a hydrogen to the leaving ligand's donor atom. No other mechanism was searched, and one may be faster. Any complex of the two reactants isn't calculated here. Where a Lewis acid meets a base such as NH3 or H2O, the barrier from their complex can be higher by 100 kJ/mol or more.", "search": "It's the lowest found in 32 tries with the learned potential OrbMol-v2, refined in PBE0-D3(BJ). Only the potential's own saddle, which lies close by, was followed downhill to both sides.", "check_against_measurements": "This kind of step is unchecked, as the check had no such case. A check on 9 measured activation energies (of β-hydride elimination from alkyls of B, Al and Ga, and of the decay of SiH4, Si2H6 and GeH4) missed its marks, as only 5 gave a saddle in PBE0. With ωB97M-V added for such saddles, 9 of the same cases give one, and ωB97M-V is off by a mean of 10 kJ/mol (6.3%), and most on Si2H6, whose saddle lies under its products. Its changes between like molecules are 83% off, and too few are clear for a verdict.", "notes": ["The saddle lies below the separate reactants, which first bind to each other."], "from_the_separate_reactants_to_the_saddle_without_tunnelling": {"enthalpy_at_298_K_kJ_per_mol": {"ωB97M-V": -16.7, "PBE0-D3(BJ)": -27.2, "r²SCAN-D4": -42.3, "ωB97M(2)": -15.2}, "agreement": "The 4 values agree on its sign. They span 27 kJ/mol, or 163% of ωB97M-V's.", "its_parts_kJ_per_mol": {"ωB97M-V electronic energy": -5.4, "spin–orbit shift": 0.0, "PBE0-D3(BJ) zero-point energy": -5.9, "heating to 298 K": -5.3}, "PBE0-D3(BJ)_entropy_at_298_K_J_per_mol_K": -147, "ωB97M-V_Gibbs_energy_at_1_bar_kJ_per_mol": {"298 K": 27, "500 K": 58, "700 K": 89}, "D3(BJ)_dispersion's_part_of_PBE0's_value_kJ_per_mol": -6.8}, "saddle_in_PBE0-D3(BJ)": {"imaginary_wavenumber_cm⁻¹": 1137, "breaking": [{"bond": "O–H", "length_Å": 1.292, "order": 0.36}, {"bond": "Sc–C", "length_Å": 3.203, "order": 0.02}], "forming": [{"bond": "C–H", "length_Å": 1.362, "order": 0.42}, {"bond": "Sc–O", "length_Å": 2.062, "order": 0.52}], "moving_hydrogen's_intrinsic_charge_e": 0.3, "centre's_intrinsic_charge_e": 1.31, "atoms_Å": "Sc 0.000 0.000 0.000; C 0.304 2.710 -1.680; C 1.073 2.618 -2.887; C 2.296 3.414 -3.182; C 0.545 1.592 -3.652; C -0.613 1.094 -3.014; C -0.804 1.775 -1.822; H 0.261 3.602 -1.066; H 2.060 4.476 -3.290; H 2.771 3.081 -4.105; H 3.030 3.334 -2.375; H 0.964 1.224 -4.579; H -1.248 0.311 -3.403; H -1.709 1.773 -1.229; C 0.262 0.313 2.440; C 0.312 1.627 1.917; C 1.467 2.563 1.997; C -0.945 1.892 1.350; C -1.779 0.763 1.540; C -1.035 -0.202 2.238; H 1.075 -0.193 2.940; H 2.409 2.046 1.820; H 1.382 3.358 1.255; H 1.513 3.033 2.983; H -1.227 2.813 0.863; H -2.809 0.669 1.226; H -1.383 -1.175 2.543; C 0.443 -1.697 -1.773; C 1.210 -2.094 -0.661; C 2.697 -2.200 -0.603; C 0.307 -2.413 0.377; C -1.009 -2.247 -0.108; C -0.925 -1.794 -1.433; H 0.838 -1.358 -2.719; H 3.098 -1.823 0.340; H 3.013 -3.242 -0.702; H 3.169 -1.646 -1.416; H 0.581 -2.750 1.366; H -1.919 -2.424 0.444; H -1.759 -1.561 -2.077; O 1.793 0.901 -0.475; H 1.188 1.888 -1.049; H 2.313 0.498 -1.172"}}, "rates": {"method": "Transition-state theory for this one path, with no tunnelling or recrossing, for a free precursor molecule in 100 Pa of the co-reactant. It's capped where the step or its reverse would outrun the collisions of hard spheres 5 Å across. Where the two bind by over about 90 kJ/mol, most of the precursor can be held as their complex, and reacts more slowly than this. It's the forward rate alone, in the high-pressure limit, so a small molecule at a reactor's pressure can be far slower, and a surface far faster. The rates aren't checked against measurements, and an error of 10 kJ/mol changes one 8-fold at 300 °C. The methods share their entropies, whose error can be tenfold too, and isn't in the spread.", "200 °C": {"log10_of_the_rate_per_s": {"ωB97M-V": 4.0, "PBE0-D3(BJ)": 5.2, "r²SCAN-D4": 6.9, "ωB97M(2)": 3.9}, "spread_across_methods_in_powers_of_ten": 3.0, "in_ωB97M-V": {"set_by": "the saddle", "ΔH_kJ_per_mol": -16, "log10_of_the_prefactor_of_exp(−ΔH/RT)_per_s": 2.2}}, "300 °C": {"log10_of_the_rate_per_s": {"ωB97M-V": 3.8, "PBE0-D3(BJ)": 4.7, "r²SCAN-D4": 6.1, "ωB97M(2)": 3.6}, "spread_across_methods_in_powers_of_ten": 2.5, "in_ωB97M-V": {"set_by": "the saddle", "ΔH_kJ_per_mol": -16, "log10_of_the_prefactor_of_exp(−ΔH/RT)_per_s": 2.3}}, "400 °C": {"log10_of_the_rate_per_s": {"ωB97M-V": 3.6, "PBE0-D3(BJ)": 4.4, "r²SCAN-D4": 5.6, "ωB97M(2)": 3.5}, "spread_across_methods_in_powers_of_ten": 2.1, "in_ωB97M-V": {"set_by": "the saddle", "ΔH_kJ_per_mol": -15, "log10_of_the_prefactor_of_exp(−ΔH/RT)_per_s": 2.4}}}, "species": [{"species": "Sc(MeCp)3", "name": "tris(methylcyclopentadienyl)scandium", "formula": "C18H21Sc", "spin": "singlet", "starts_relaxed": {"by the learned potential": 40, "by DFT, until clearly higher": 2}, "in_PBE0-D3(BJ)": {"bonds_to_the_centre": [{"ligand": "MeCp", "count": 3, "binds": "by 5 of its 5 possible donor atoms", "distances_Å": {"Sc–C": [2.497, 2.502, 2.564, 2.592, 2.649]}, "sum_of_those_bonds'_orders": 0.96, "ligand's_intrinsic_charge_e": -0.44}], "angles_degrees": {"MeCp–Sc–MeCp": [120]}, "centre's_charge_e": {"intrinsic": 1.32, "Bader": 1.82}, "dipole_moment_D": 0.82, "highest_filled_level_eV": -5.19, "orbital_gap_eV": 3.87, "zero_point_energy_kJ_per_mol": 881.1, "entropy_at_298_K_J_per_mol_K": 575, "strongest_harmonic_infrared_bands_[cm⁻¹,km/mol]": [[330, 114], [798, 282], [806, 75], [873, 117], [3040, 99]], "atoms_Å": "Sc 0.000 0.000 0.000; C -0.693 0.794 -2.270; C -1.369 1.691 -1.409; C -2.849 1.819 -1.268; C -0.390 2.495 -0.802; C 0.877 2.070 -1.234; C 0.689 1.030 -2.168; H -1.174 0.077 -2.916; H -3.261 2.472 -2.042; H -3.128 2.246 -0.303; H -3.349 0.852 -1.364; H -0.580 3.268 -0.074; H 1.827 2.488 -0.931; H 1.468 0.517 -2.708; C -1.023 1.344 1.846; C -1.316 0.014 2.232; C -2.680 -0.583 2.346; C -0.097 -0.592 2.580; C 0.943 0.326 2.363; C 0.366 1.539 1.933; H -1.758 2.082 1.568; H -3.355 -0.194 1.580; H -2.655 -1.670 2.252; H -3.127 -0.352 3.316; H 0.022 -1.615 2.900; H 1.995 0.147 2.529; H 0.899 2.451 1.717; C -0.326 -2.463 0.302; C -0.763 -2.254 -1.028; C -2.153 -2.460 -1.534; C 0.372 -1.922 -1.787; C 1.487 -1.870 -0.935; C 1.059 -2.233 0.360; H -0.958 -2.780 1.117; H -2.347 -1.871 -2.432; H -2.324 -3.509 -1.792; H -2.899 -2.187 -0.785; H 0.371 -1.683 -2.838; H 2.499 -1.629 -1.225; H 1.688 -2.322 1.231"}}, {"species": "H2O", "name": "water", "formula": "H2O", "smiles": "O", "spin": "singlet"}, {"species": "Sc(MeCp)2(OH)", "name": "hydroxobis(methylcyclopentadienyl)scandium", "formula": "C12H15OSc", "spin": "singlet", "starts_relaxed": {"by the learned potential": 32, "by DFT, until clearly higher": 3}, "in_PBE0-D3(BJ)": {"bonds_to_the_centre": [{"ligand": "MeCp", "count": 1, "binds": "by 5 of its 5 possible donor atoms", "distances_Å": {"Sc–C": [2.463, 2.465, 2.47, 2.484, 2.49]}, "sum_of_those_bonds'_orders": 0.99, "ligand's_intrinsic_charge_e": -0.43}, {"ligand": "MeCp", "count": 1, "binds": "by 5 of its 5 possible donor atoms", "distances_Å": {"Sc–C": [2.46, 2.463, 2.473, 2.474, 2.508]}, "sum_of_those_bonds'_orders": 0.99, "ligand's_intrinsic_charge_e": -0.44}, {"ligand": "OH", "count": 1, "distances_Å": {"Sc–O": 1.919}, "bond_order": 0.89, "relaxed_force_constant_N_per_m": 254, "ligand's_intrinsic_charge_e": -0.48}], "angles_degrees": {"MeCp–Sc–MeCp": [137], "MeCp–Sc–O": [110, 113]}, "centre's_charge_e": {"intrinsic": 1.35, "Bader": 1.9}, "dipole_moment_D": 1.34, "highest_filled_level_eV": -6.11, "orbital_gap_eV": 4.92, "zero_point_energy_kJ_per_mol": 621.5, "entropy_at_298_K_J_per_mol_K": 504, "strongest_harmonic_infrared_bands_[cm⁻¹,km/mol]": [[401, 70], [476, 200], [633, 81], [796, 196], [3045, 71]], "atoms_Å": "Sc 0.000 0.000 0.000; C 0.306 1.331 -2.058; C -0.987 1.654 -1.577; C -2.286 1.363 -2.247; C -0.815 2.302 -0.339; C 0.571 2.395 -0.064; C 1.264 1.810 -1.139; H 0.517 0.832 -2.994; H -2.716 2.273 -2.675; H -3.000 0.944 -1.538; H -2.158 0.646 -3.059; H -1.615 2.646 0.300; H 1.018 2.852 0.807; H 2.335 1.717 -1.231; C 1.107 -2.212 -0.047; C 0.559 -2.103 1.247; C -0.486 -2.983 1.841; C 1.219 -1.032 1.888; C 2.190 -0.507 1.006; C 2.119 -1.235 -0.194; H 0.807 -2.935 -0.794; H -0.031 -3.823 2.373; H -1.107 -2.443 2.558; H -1.137 -3.405 1.072; H 1.025 -0.691 2.896; H 2.856 0.316 1.213; H 2.723 -1.074 -1.074; O -1.819 -0.557 0.250; H -2.158 -1.347 0.666"}}, {"species": "MeCpH", "name": "1-methylcyclopentadiene", "formula": "C6H8", "smiles": "CC1=CC=CC1", "spin": "singlet"}], "run_times": ["search over shapes, conformers and spins, with the learned potential OrbMol-v2, 4 runs (3 to 40 atoms): 13 to 344 s each on 4 vCPUs (AMD EPYC).", "PBE0-D3(BJ) relaxations and vibrations, in the DFT code, 2 runs (29 to 40 atoms): 388 to 1,259 s each on 16 vCPUs (AMD EPYC, Intel Xeon).", "single points in four functionals, with PBE0's charges and bond orders, in the DFT code, 3 runs (29 to 43 atoms): 197 to 480 s each on 16 vCPUs (AMD EPYC).", "PBE0-D3(BJ) relaxations and vibrations, in the DFT code, 2 runs (3 to 14 atoms): 7 to 38 s each on 4 vCPUs (AMD EPYC).", "single points in four functionals, with PBE0's charges and bond orders, in the DFT code, 2 runs (3 to 14 atoms): 13 to 54 s each on 4 vCPUs (AMD EPYC).", "CCSD(T) in a triple-zeta basis, and MP2 in a quadruple-zeta one, in the DFT code, 2 runs (29 to 40 atoms): 70 to 213 s each on one H200.", "CCSD(T) in a triple-zeta basis, and MP2 in a quadruple-zeta one, in the DFT code (3 atoms): 3 s on 4 vCPUs (AMD EPYC).", "CCSD(T) in a triple-zeta basis, and MP2 in a quadruple-zeta one, in the DFT code (14 atoms): 27 s on 16 vCPUs (AMD EPYC).", "search for the saddle point, with the learned potential OrbMol-v2 (43 atoms): 2,651 s on 4 vCPUs (AMD EPYC).", "PBE0-D3(BJ) saddle search and vibrations, in the DFT code (43 atoms): 633 s on 16 vCPUs (AMD EPYC)."]}